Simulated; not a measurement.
{"fragment": "SiH3I", "formula": "SiH3I", "face": "CoSi(100)", "about": "Part of a network of reactions for the thermal atomic layer deposition of CoSi on itself. The slab was cut from the crystal at rev-vdW-DF2's lattice (a = 4.419 Å), and is 7.5 Å thick, with its lowest 50% of atoms held and Co and Si outermost. In rev-vdW-DF2 it had the lowest surface energy, by only 1 to 3%, of 29 endings of 6 low-index faces that aren't polar, each in its smallest cell, at chemical potentials midway between those of the film's equilibria with its two neighbouring solids. In rev-vdW-DF2's tests of this slab with Cl, CO and an adatom, a finer k-mesh than the energies' moved an energy of adsorption by up to 0.008 eV (0.5%), a wider cell (where the site was the same) by 0.005 eV (0.3%), and more held layers by 0.01 eV (0.7%), where the percentages are of those energies' mean size. The clean slab has no moment in rev-vdW-DF2, but r²SCAN+rVV10 has a magnetic state that is 20 meV an atom lower, which isn't used.", "method": "Plane-wave PAW DFT. rev-vdW-DF2 made the structures and vibrations, from starts that learned potentials proposed, and r²SCAN+rVV10, optB88-vdW and RPBE are single points on those structures. optB88-vdW is close kin to rev-vdW-DF2, so their agreement shows little, and RPBE has no dispersion, so it binds large fragments too weakly. A star marks what is adsorbed. Each fragment is alone in its cell on a clean face, where a film that grows is crowded and rough. Energies are electronic, with no zero-point energy unless they say so. The slab is Co48Si48, with its lowest 48 atoms held, in a cell of 1.17 nm² by 22.5 Å, with a dipole correction. Its k-mesh is 2×2 shifted for structures and 3×3 for energies, which are extrapolated from a Gaussian smearing of 0.2 eV. Each energy had a search for lower electronic states. rev-vdW-DF2's also tested for a magnet, and the other methods have spin only where it found one. Free molecules and solids were relaxed in rev-vdW-DF2 too, in cells and meshes of their own, and each method has one cutoff for them and the slab. Atoms count as bonded within 1.22 times the sum of their covalent radii plus 0.1 Å, and hollows of different stacking aren't told apart. Wavenumbers are with the slab held still, so by the reduced mass the stretch of a bond to one of its atoms is too low, by up to about half where that atom is much the lighter.", "search": "The learned potential PET-MAD relaxed 40 starts, which were made by bringing the free molecule down onto the face, and as that could put its centre on the slab, 24 more that were docked. It then tried 16 changes to the lowest. Another learned potential relaxed 96 more starts. DFT relaxed 4 of the proposed structures.", "known_errors": ["Against 9 binding energies of H, O and small molecules on Ru, Rh and Ir, derived from measurements, the mean absolute error was 0.33 eV (29% of the mean size) in rev-vdW-DF2, 0.49 (43%) in r²SCAN+rVV10, 0.33 (29%) in optB88-vdW and 0.29 (25%) in RPBE. In rev-vdW-DF2, all of them were too strong. RPBE's error is mostly that of NH₃ and two alkanes, which it binds too weakly or not at all. In rev-vdW-DF2, 7 differences between them of over 0.2 eV (0.61 on average) were 25% off, and 100% had the right sign. So rev-vdW-DF2 missed our pass mark (0.2 eV and 25%, with differences under 50% off and 85% right in sign). Trends between faces are barely tested. No measured case had a halogen, a precursor or a large ligand, or was on Mo or a compound.", "A random 75 early fragments were searched again, about three times as hard and from another seed. In rev-vdW-DF2 that found a state over 0.1 eV lower (3% of a mean formation energy) in 6 of them, by at most 0.8 eV. The larger ones among them had had about 50 to 65 starts on PET-MAD, where later ones have 112."], "first_starts_that_became_something_else_on_PET-MAD": {"SiH2I* + H*": 7}, "adsorption_energy_eV": {"reaction": "SiH3I(g) → SiH3I*", "rev-vdW-DF2": -2.04, "r²SCAN+rVV10": -2.27, "optB88-vdW": -1.96, "RPBE": -1.12, "range": "1.15 eV, 62% of their mean size (0.31 eV without RPBE)", "signs": "agree"}, "formation_energy_eV": {"reaction": "SiH4(g) + HI(g) → SiH3I* + H2(g)", "rev-vdW-DF2": -2.69, "r²SCAN+rVV10": -2.96, "optB88-vdW": -2.63, "RPBE": -1.74, "range": "1.22 eV, 49% of their mean size (0.33 eV without RPBE)", "signs": "agree"}, "desorption": {"about": "Whole, by detailed balance with an ideal gas, assuming that every collision sticks with no barrier, on 15 sites a nm². It may react sooner. The adsorbate's atoms vibrate harmonically on a rigid slab, with imaginary modes and those under 50 cm⁻¹ raised to that, which understates the entropy of what is loosely bound.", "°C": [200, 300, 400], "rev-vdW-DF2_zero_point_change_on_adsorbing_eV": 0.01, "free_energy_of_adsorption_at_10_Pa_eV": {"rev-vdW-DF2": [-0.77, -0.51, -0.26], "r²SCAN+rVV10": [-1.0, -0.74, -0.49], "optB88-vdW": [-0.69, -0.43, -0.18], "RPBE": [0.15, 0.4, 0.66]}, "log10_rate_constant_per_s": {"rev-vdW-DF2": [-4.4, -0.7, 1.8], "r²SCAN+rVV10": [-6.8, -2.8, 0.1], "optB88-vdW": [-3.5, 0.0, 2.4], "RPBE": [5.4, 7.3, 8.7], "range": [12.2, 10.1, 8.6], "range_without_RPBE": [3.3, 2.8, 2.3]}}, "in_rev-vdW-DF2": {"bonded": "Si to 1 Co; H to 1 Co; I to 1 Co", "bonds_to_the_slab_Å": {"Si1–Co(s)": [2.23], "H2–Co(s)": [1.54], "I5–Co(s)": [2.59]}, "own_bonds_Å": {"Si1–H2": 1.81, "Si1–H3": 1.5, "Si1–H4": 1.5, "Si1–I5": 2.71}, "bader_charge_e": -0.08, "bader_charges_e": {"Si1": 1.84, "H2": -0.31, "H3": -0.65, "H4": -0.64, "I5": -0.33}, "work_function_eV": {"clean": 4.79, "with_it": 4.87}, "d_band_centre_of_the_bonded_atoms_when_clean_eV": -1.05, "largest_move_of_a_slab_atom_Å": 0.21, "wavenumbers_cm-1": "36 72 90 108 215 301 426 470 682 698 858 924 1766 2103 2115", "poses_and_their_eV_above_it_on_the_structures_mesh": [["Si to 1 Co; H to 1 Co; I to 1 Co", 0.0], ["Si to 1 Co; H to 1 Co; I to 1 Co", 0.12], ["Si to 1 Co and 1 Si; H to 1 Co; I to 1 Co", 0.14]], "structure_Å": "Si1 0.00 0.00 2.20; H2 1.12 1.19 1.42; H3 0.99 -0.67 3.11; H4 -0.74 1.00 3.04; I5 -1.89 -1.92 2.48; Co(s) 0.57 0.58 0.12; Co(s) -2.52 -2.48 0.03"}, "doubts": ["Some of these results are doubtful; see the notes after them."], "notes_on_the_results": {"doubts": ["In DFT 1 of its 4 starts didn't stay whole, and the lowest of those became SiH2I* + H*, so this minimum may be a high and short-lived one, whose energy is no guide to how strongly the face binds it."]}, "run_times": ["a search for a fragment's poses with the learned potential PET-MAD (101 atoms): 763 s on 16 vCPUs (AMD EPYC).", "relaxations with a learned potential, and not DFT (101 atoms): 12 s on one shared H100.", "rev-vdW-DF2 relaxation of a slab, 5 runs (96 to 101 atoms): 26 to 176 s each on 16 vCPUs (AMD EPYC).", "rev-vdW-DF2 single point on a slab, with a search for lower electronic states, 3 runs (96 to 101 atoms): 20 to 672 s each on 16 vCPUs (AMD EPYC).", "r²SCAN+rVV10 single point on a slab, with a search for lower electronic states, 2 runs (96 to 101 atoms): 140 to 235 s each on 16 vCPUs (AMD EPYC, Intel Xeon).", "optB88-vdW single point on a slab, with a search for lower electronic states, 2 runs (96 to 101 atoms): 38 to 69 s each on 16 vCPUs (AMD EPYC).", "RPBE single point on a slab, with a search for lower electronic states, 2 runs (96 to 101 atoms): 33 to 48 s each on 16 vCPUs (AMD EPYC).", "rev-vdW-DF2 force constants of an adsorbate by finite differences in the DFT code (101 atoms): 657 s on 16 vCPUs (AMD EPYC)."]}